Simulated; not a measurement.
{"formula": "KNpN2", "space_group": "C2/m", "property": "lattice thermal conductivity", "of": {"temperature_K": 600}, "method": {"name": "the phonons' Boltzmann equation with three-phonon, four-phonon and isotope scattering but none by spins, and wave-like tunnelling between branches, on forces from r²SCAN", "program": "The DFT code, phono3py 4.13 and FourPhonon 1.3, with our own scripts for the force constants"}, "notes": ["The crystal is taken as perfectly ordered, and any mixing of its elements on one kind of site, as in a solid solution, would usually lower the conductivity, and greatly if their masses differ widely.", "The conductivity is a mean over directions, for the perfect lattice as it is at 0 K, whether or not that survives to this temperature.", "The force constants were fitted to the forces in 140 randomly displaced supercells, with Born charges found by perturbation theory with PBEsol+U, on the crystal as relaxed in that, with a U of 4 eV on Np.", "The forces are those of the antiferromagnetic state that was calculated, at 0 K. Heat that the spins carry is left out, and so is their scattering of phonons. That scattering would lower the lattice's part, above all where the spins are disordered. In our test at 300 K, MnF₂, MnO and MnTe, and NiO and Fe₂O₃ with a U, came out at 0.7 to 1.4 times their measured conductivities, but Cr₂O₃ at 3.4 times.", "The strongest bonds set the cubic forces' share, which says little of a loosely held atom.", "The carriers' medians are weighted by the heat that each mode carries, and that of the free path needn't be the product of the other two. These medians follow whichever modes still carry the heat, so more scattering can raise them.", "The carriers' speed along a direction is only its part that way, and the figures that name no direction are of the mean.", "Branches are counted from the lowest at each wavevector.", "The phonons' mesh has 4,114 wavevectors, and a listed mode's share of the heat is that of all its equivalent wavevectors together. The modes nearest Γ also stand for the longer waves that the mesh misses, so their shares, and those of the lowest frequencies, depend on the mesh.", "Tunnelling between branches is in the conductivity, and is left out of the shares of the heat and of the medians.", "The heat capacity and the diffusivity too are the vibrations' alone.", "Np is taken as one isotope, and the defects that radioactive decay leaves in a real crystal, which lower its conductivity, are left out.", "Wavevectors q are in the reciprocal axes of the conventional cell.", "The vibrations are calculated without spin–orbit coupling, which can shift them with such heavy atoms.", "We haven't tested the vibrations of any compound of Np, Pu, Am or Cm against measurement.", "The remaining notes are on the crystal's structure and ground state.", "A partly filled 5f shell has several states in r²SCAN, and a calculation can end in one that is up to 0.1 eV per atom above the lowest, with another gap and another ranking of the magnetic orders. An order of the 5f electrons can distort a crystal far more here than it really does: in our tests it strained a cubic one by 3.5%.", "The ground state's moments on neptunium are the spins alone, without the orbital moments that spin–orbit coupling brings. The real moments on neptunium, and their order, may be quite different, or they may vanish.", "r²SCAN puts the filled 5f levels of neptunium too high and the empty ones too low, so the real gap may be much wider than r²SCAN's.", "With spin–orbit coupling a gap in r²SCAN is usually too narrow, so it needn't be nearer the real one than the gap without.", "r²SCAN can choose the wrong magnetic order, or give one to a crystal that really has none."], "caution": "Some of these results are doubtful; see the notes after them.", "values": {"conductivity_W_per_m_K": 4.2, "conductivity_by_axis_W_per_m_K": {"a": 6.4, "b": 4.3, "c": 2.2}, "principal_conductivities_W_per_m_K": [1.8, 4.3, 6.5], "isotopically_pure_conductivity_W_per_m_K": 4.2, "conductivity_in_100_nm_grains_W_per_m_K": 3.4, "conductivity_by_axis_within_one_100_nm_grain_W_per_m_K": {"a": 5.4, "b": 3.6, "c": 1.7}, "frequency_below_which_heat_is_carried_in_100_nm_grains_cm-1": {"50%": 86, "90%": 332}, "percent_of_heat_by_the_lowest_three_branches_in_100_nm_grains": 67, "lattice_thermal_diffusivity_mm2_per_s": 1.9, "isochoric_heat_capacity_MJ_per_m3_K": 2.25, "heat_carriers": {"median_free_path_nm": 11, "median_speed_km_per_s": 2.6, "median_lifetime_ps": 4.1, "percent_of_heat_capacity_that_carries_half_the_heat": 3.3}, "heat_carriers_along_the_best_direction": {"median_speed_km_per_s": 2.4, "median_lifetime_ps": 3.6, "percent_of_heat_capacity_that_carries_half_the_heat": 2.0}, "heat_carriers_along_the_worst_direction": {"median_speed_km_per_s": 1.8, "median_lifetime_ps": 10, "percent_of_heat_capacity_that_carries_half_the_heat": 0.37}, "frequency_below_which_heat_is_carried_cm-1": {"50%": 77, "90%": 298}, "percent_of_heat_by_frequency_cm-1": {"0 to 100": 67, "100 to 200": 22, "200 to 300": 2, "300 to 400": 4, "400 to 500": 0, "500 to 600": 0, "over 600": 5}, "percent_of_heat_by_branch": {"1": 20, "2": 25, "3": 27, "4": 10, "5": 5, "6": 2, "7 to 12": 11}, "modes_that_carry_the_most_heat": [{"branch": 3, "at": "q = (1/11, 0, 0)", "equivalent_wavevectors": 2, "frequency_cm-1": 28, "speed_km_per_s": 5.5, "lifetime_ps": 44, "percent_of_heat": 1.9}, {"branch": 3, "at": "q = (0, 1/17, 0)", "equivalent_wavevectors": 2, "frequency_cm-1": 23, "speed_km_per_s": 4.4, "lifetime_ps": 51, "percent_of_heat": 1.4}, {"branch": 3, "at": "q = (0, 0, 1/11)", "equivalent_wavevectors": 2, "frequency_cm-1": 20, "speed_km_per_s": 4.2, "lifetime_ps": 51, "percent_of_heat": 1.1}, {"branch": 3, "at": "q = (1/11, 0, −1/11)", "equivalent_wavevectors": 2, "frequency_cm-1": 31, "speed_km_per_s": 5.3, "lifetime_ps": 24, "percent_of_heat": 0.9}, {"branch": 3, "at": "q = (1/11, 1/17, −1/11)", "equivalent_wavevectors": 4, "frequency_cm-1": 39, "speed_km_per_s": 5.1, "lifetime_ps": 15, "percent_of_heat": 0.9}, {"branch": 3, "at": "q = (1/11, 1/17, 0)", "equivalent_wavevectors": 4, "frequency_cm-1": 38, "speed_km_per_s": 5.1, "lifetime_ps": 13, "percent_of_heat": 0.8}, {"branch": 2, "at": "q = (1/11, 1/17, 0)", "equivalent_wavevectors": 4, "frequency_cm-1": 22, "speed_km_per_s": 2.9, "lifetime_ps": 39, "percent_of_heat": 0.8}, {"branch": 2, "at": "q = (0, 1/17, 0)", "equivalent_wavevectors": 2, "frequency_cm-1": 18, "speed_km_per_s": 3.3, "lifetime_ps": 42, "percent_of_heat": 0.7}], "heat_capacity_weighted_anharmonic_linewidth_percent_of_frequency": 4.1, "cubic_forces_at_classical_thermal_displacements_percent_of_harmonic": 22, "four_phonon_percent_of_heat_carrying_phonons_scattering": 13, "tunnelling_percent_of_conductivity": 4}, "structure": {"cell": {"a": 5.885, "b": 3.75, "c": 6.518, "beta": 102.9}, "sites": [["K", "2a", 0, 0, 0], ["Np", "2d", 0, 0.5, 0.5], ["N", "4i", 0.2616, 0, 0.6701]], "relaxed_in": "r²SCAN", "starting_structure": "a calculated one, made by putting other elements into a structure from the Materials Project or the Crystallography Open Database and relaxing it with the learned potential PET-OMat"}, "ground_state": {"method": "r²SCAN", "program": "dft", "energy_above_hull_meV_per_atom": 0, "magnetic_order": "antiferromagnetic", "kind_of_order_is_decided_in_this_method": false}, "notes_on_the_results": {"notes": ["The direction of the lowest principal value lies 4° from the normal to a and b.", "The conductivity would be 19% higher without four-phonon scattering, and 4% lower in the relaxation-time approximation.", "Our own correction for the longest sound waves, which phono3py's mesh samples poorly, gives 6% of the conductivity.", "The grains' walls are taken to scatter every phonon. The conductivity in grains includes 0.16 W/(m K) of tunnelling, which was calculated again with the walls' scattering added to the modes' widths. The values by axis within one grain include tunnelling.", "Tunnelling isn't calculated again for the mean values without four-phonon scattering and with one isotope of each element, but is held at 0.16 W/(m K).", "By the fitted force constants, the lowest optical mode at Γ is 85 cm⁻¹, moving the atoms mostly along a, with 87% of its kinetic energy on K and 12% on Np; and the lowest mode of the waves that double the cell, at q = (0, 0, 1/2), is 32 cm⁻¹, moving the atoms mostly along a, with 90% of its kinetic energy on Np. Under 40 cm⁻¹ the fit can be off by tens of cm⁻¹, and can hide a weak instability. A mode can be low because its atoms are heavy, so these shares needn't show which atom is held most loosely.", "At 600 K its phonons are strongly damped. Heat then also shifts their frequencies, which is left out, and can change the value by a third or more.", "The fitted force constants give no imaginary phonon.", "Its harmonic spectrum, by frozen waves, isn't settled, since shifts of the atoms by about 0.003 Å changed the energy or the moments by more than harmonic forces allow. So its stability isn't known, and the same may have spoilt the numbers here.", "The remaining notes are on the crystal's structure and ground state.", "The crystal's relaxation began in space group R-3m with 4 atoms in the primitive cell, and didn't keep that symmetry.", "The pattern of the opposed spins is in doubt, since the order that was lowest in rougher runs seems to lack a change of structure by which the ground state gained.", "Against the structure on which the magnetic orders were first compared, the lowest one's relaxation strains the crystal by up to 6.4% and shifts atoms by up to 0.24 Å."], "on_the_method": {"known_error": "In our test of r²SCAN near 300 K on 7 crystals with such strongly damped phonons, it was typically a factor of 1.4 from the measured value, and mostly too low. None of those was a metal or a magnet, or held hydrogen."}}, "run_times": {"this_property": ["Drawing of randomly displaced supercells: 2 s on 4 vCPUs (AMD EPYC).", "r²SCAN single point, 131 runs (spin-polarised): from 1.7 min (24 atoms, 18 k-points) to 46 min (40 atoms, 2×2×2 k-mesh) on 16 vCPUs, summing to 21 h.", "r²SCAN single point, 13 runs (24 atoms, 12 k-points, spin-polarised): 4.2 to 17 min each on 4 vCPUs (Intel Xeon), summing to 2.1 h.", "r²SCAN single point, with its SCF unconverged, 4 runs (spin-polarised): from 3.1 min (32 atoms, 12 k-points) to 7.5 min (40 atoms, 12 k-points) on 16 vCPUs (Intel Xeon), summing to 21 min.", "r²SCAN single point, with its SCF unconverged (24 atoms, 12 k-points, spin-polarised): 9.7 min on 4 vCPUs (Intel Xeon).", "PBEsol+U single point, 5 runs (8 atoms, spin-polarised): from 14 s (48 k-points, light settings) to 56 s (315 k-points) on 4 vCPUs (Intel Xeon), summing to 2.4 min.", "PBEsol+U search for the lowest filling of the orbitals, 2 runs (8 atoms, 30 k-points, spin-polarised, light settings): 13 to 62 s each on 4 vCPUs (Intel Xeon).", "PBEsol+U relaxation (8 atoms, 72 k-points, spin-polarised, 10 steps): 3.9 min on 4 vCPUs (Intel Xeon).", "PBEsol+U single point with band energies (8 atoms, 315 k-points, bands at 139 k-points, spin-polarised): 25 s on 16 vCPUs (Intel Xeon).", "PBEsol+U single point with band energies (8 atoms, 315 k-points, bands at 33 k-points, spin-polarised): 52 s on 4 vCPUs (Intel Xeon).", "PBEsol+U DFPT permittivity and Born charges with their ground state (8 atoms, 120 k-points, 160-point k-mesh for the field's response in a reduced basis, 1,344-point k-mesh for the sum of the electric susceptibility, spin-polarised): 3.4 min on 16 vCPUs (Intel Xeon).", "phono3py and FourPhonon, phonon Boltzmann transport with three-phonon scattering and randomly sampled four-phonon processes, after a fit of force constants to given forces (4 atoms, 4,114 three-phonon q-points): 7.0 min on 16 vCPUs (Intel Xeon).", "Together these used 359 vCPU-hours."]}}